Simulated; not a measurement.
{"formula": "Co3O4", "space_group": "Fd-3m", "property": "the optical frequencies, with the atoms that move in each", "method": {"name": "lattice dynamics at Γ, starting from the crystal as relaxed in optB86b-vdW", "program": "VASP 6.6.1", "run_in": "optB86b-vdW", "as_run": ["VASP calculated the vibrations at Γ from displacements in optB86b-vdW, for the relaxed crystal, in its magnetic order."], "in_general": "The harmonic frequencies at the zone centre of the primitive cell are calculated in the ground state's own method and magnetic order, for a metal or an insulator. They leave out the longitudinal shift, anharmonicity and the rest of the zone, so they can't show that a crystal is stable. Against 15 or more crystals' measurements, r²SCAN's and HSE06's highest frequency was typically 2 or 3% off, more if soft. Our DFT code gives the force constants, or VASP the forces on displaced atoms, from which our own scripts take them. The scripts impose the crystal's symmetry and the acoustic sum rule, and find the modes."}, "notes": ["VASP calculated the vibrations at Γ from displacements in optB86b-vdW, for the relaxed crystal, in its magnetic order."], "structure": {"origin_choice": 2, "cell": {"a": 8.05}, "sites": [["Co", "8a", 0.125, 0.125, 0.125], ["Co", "16d", 0.5, 0.5, 0.5], ["O", "32e", 0.2626, 0.2626, 0.2626]], "relaxed_in": "optB86b-vdW", "starting_structure": "a measured one from the Crystallography Open Database"}, "values": {"lowest_optical_vibration_at_Γ_in_cm⁻¹": 182, "highest_vibration_at_Γ_without_the_longitudinal_shift_in_cm⁻¹": 632}, "notes_on_the_results": {"notes": ["Optical vibrations at Γ in cm⁻¹, each with the element that has the largest share of its kinetic energy: 182 (×3, 92% Co), 213 (×3, 87% Co), 226 (×3, 80% Co), 343 (×2, 97% Co), 368 (×3, 93% Co), 430 (×3, 100% O), 451 (100% Co), 459 (×2, 100% O), 491 (×3, 95% O), 500 (×3, 80% O), 518 (×2, 97% O), 533 (×3, 66% O), 575 (×3, 97% O), 604 (×3, 88% O), 632 (100% O), 632 (100% O). In a polar crystal these are the transverse frequencies.", "Each element's frequency in cm⁻¹, if one of its atoms moved in every primitive cell, all in step, with the other atoms held, as a root mean square over sites and directions: Co 316 and O 506. The root mean square of all the frequencies at Γ, with the three acoustic ones as zero, is 435 cm⁻¹."]}, "run_times": {"this_calculation": ["VASP, optB86b-vdW forces in one displaced cell for Γ phonons, 6 runs (14 atoms, 7×7×7 k-mesh, spin-polarised): 8.3 to 12 min each on 16 vCPUs, summing to 60 min."]}}